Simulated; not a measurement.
{"film": "amorphous In–Zn oxide (In:Zn = 1:3)", "defect": "one added H", "series": "Added H atoms in amorphous In–Zn oxide (In:Zn = 1:3), from site to site", "method": "Plane-wave PAW DFT in our DFT code, at the one k-point (¼, ¼, ¼) and at the film's own fixed lattice. r²SCAN found the structures, with the middle of a smooth cutoff at 330 eV in the searches and then at 540 eV. HSE06, DD-PBE0 and HISS are single points at those structures, at 510 eV. DD-PBE0 has 1/ε∞ = 0.252 of exact exchange, by the film's calculated ε∞, and HISS is a double range-separated hybrid. An even number of electrons was relaxed without spin, and then tested for a lower magnetic state in r²SCAN, but in the hybrids only at saddles with a narrow gap. \"HSE06, relaxed\" is no single point, but has each structure converged again in HSE06. At each charge DFT relaxed starting structures about the site, and for a full shell that stayed there a learned potential proposed more. The lowest form at the site was taken, which needn't be the lowest in the cell. Where hops were searched, it then settled, step by step, into any lower minimum that it reaches with its electrons kept, either over less than 0.2 eV or, if that minimum is no hop away, by a way no higher than its lowest hop. Values are for the settled form unless they say otherwise. H was searched throughout one sphere, of radius 3.5 Å about an O, so its forms lie at different places. At +1 it's a hydroxyl. At −1 it was searched as H⁻ on metal, and separately as a hydroxyl beside two electrons that metals trap within 4.2 Å of the H, and a level takes the lower of those in each method unless it says otherwise. That second search mostly began by drawing two metals together as the O between them made way. It had no learned potential, hops or settling, so how fast its form arises is unknown, and charge 0 wasn't started from it. A hop moves an O or H by over 1.5 Å to another site, or changes what an H is bonded to. It keeps any trapped electrons at every minimum and saddle on its way, and in r²SCAN has a barrier back of at least 0.15 eV. Its barrier is r²SCAN's highest saddle over the start, with no zero-point energy or correction for images. Where it has several, those within 0.1 eV of that one were tested too, and some lower ones, as where its prefactor is large. Its rate adds the waiting time over any of them that lengthens the wait by a quarter or more in some method. An untested one may still be the slowest. A rate is along that one way, and counts no time in any minimum but the start. A hop's end may fall further. A single hop may be undone, so these aren't the activation energies of diffusion. Climbing-image nudged elastic bands (NEBs) ran towards the likeliest neighbouring minima. A saddle was sought at each hump, and any that converged was relaxed down both sides, until saddles, or NEBs with no hump, joined the two ends, or a few rounds had run. The lowest hops found are given, with each sort of end in turn. Rates are from harmonic transition-state theory with quantum modes and no thermal expansion, times Skodje and Truhlar's tunnelling factor for a parabolic barrier. A prefactor is one saddle's rate divided by exp(−barrier/kT), so it includes the zero-point energy, which the barrier leaves out. Every method's rate has r²SCAN's prefactor, in which any other mode within 15 cm⁻¹ of zero counts as 15. The modes are the whole cell's, at the lower cutoff. Structures and charges are r²SCAN's. In, Ga and Zn count as bonded to O within 2.65, 2.35 and 2.5 Å, and to H within 2.45, 2.2 and 2.25. A bond to O is broken or made if it passes that by 0.15 Å on both sides. Coordinates are in Å from the O, the vacant site, the H or the middle of two H.", "film's_making": "The film is modelled by 7 cubic, periodic and stoichiometric cells of 153 atoms, with no surface and no hydrogen of their own. A learned potential cooled each from a melt, at 30 K/ps from 1,900 to 700 K, at no pressure. Most compositions were cooled more slowly, but those like this one then tend to crystallise. 3 more of this film's cells were dropped for beginning to crystallise. r²SCAN relaxed the cells to zero pressure, though a cube keeps a shear stress of about 1 GPa, and aged them: it put a vacancy (neutral, and +2) or a proton at each O, or a hydride beside each metal atom, relaxed, undid that and relaxed again, and kept any form that was over 0.04 eV lower with no O–O or metal–metal bond. A wider search can still find lower ones. A sputtered or ALD film isn't made so, and its structure may differ.", "known_errors": "At 34 sites r²SCAN's search was repeated with twice the effort and another seed. Of their 50 lowest barriers, 37 stayed within 0.05 eV. The rest moved by a median of 24%, and three several-fold, mostly as the defect began in another form. At the full cutoff and with opposite finite differences, 12 hops' r²SCAN prefactors moved by 0.08 of a decade (root mean square; 20%), but the harmonic approximation itself wasn't tested. Converged again in cells eight times as large, in r²SCAN at the lower cutoff, 61 barriers moved by 0.10 eV (root mean square; 12% of their mean), and most where the defect rearranges the film widely. Nine more had saddles whose filled level lay over r²SCAN's conduction edge or within 0.3 eV of it, and at least four of those ionised. Even with their electrons kept at the defect, the nine fell by 25% on average (17% in HSE06 at those structures), and two by over 75%. At the same structures, 31 r²SCAN barriers differed in VASP by 0.05 eV (root mean square; 6%). Against the RPA at the same structures, 36 barriers of defects with H were on average 12% lower in r²SCAN, and 7 to 8% in HSE06 and DD-PBE0, while HISS's scattered by 12%. For 24 of bare vacancies, the root mean square difference was 5% in HSE06 and DD-PBE0, 10% in r²SCAN and 14% in HISS. ", "lab_check": "We found no measurement of single hops in a film, or of H⁻'s, so only H⁺'s long-range diffusion was tested. For H⁺ in crystalline In₂O₃, HSE06's diffusivity at 450 °C was 6 times the measured one, within our bar of 30 times, but its activation energy was 44% (0.21 eV) too high, which misses our bar of 25%. In amorphous InGaZnO₄, HSE06's diffusivity (a geometric mean of eight cells) was off from four measured ones by a factor of 12 (from the logarithms' root mean square), within the bar of 30, being about 12 times too low at 100 °C and 19 times too high at 400. Its activation energy was 54% (0.44 eV) over the slope through those four, which misses the bar of 25%, and the other methods' were 46 to 68% over. The search was widened after the first comparison, in which HSE06 had a factor of 14 and 61%. The four are from one study, by way of a later paper's figure, of films rich in H whose ratio we took to be 1:1:1, and don't lie on one line: deuterium's slope up to 200 °C is 0.89 eV, and H's from 300 °C is 1.29. In crystalline ZnO, where we set no bar as measured slopes disagree, HSE06's diffusivity at 300 °C was about 85 times two measured ones, which traps may lower. Models of films' anneals and transistors' drift that were built on like calculations have missed their tests against measurements.", "cell": {"atoms": "In18 Zn54 O81", "side_Å": 12.39, "film's_density_g/cm³": 6.03}, "site": "cell 3, site 134, an O that was chosen at random, apart from its cell's others", "charges": [{"charge": "+1", "start": {"hydrogen_is": "a hydroxyl", "hydrogen": [{"nearest_O_Å": 1.006, "next_O_Å": 1.67, "between_those_O_Å": 2.65, "nearest_O's_metals": "Zn at 1.97 Å (4 O), Zn at 2.07 Å (4 O), Zn at 2.15 Å (4 O)", "Bader_charge_e": 0.62}]}, "search": "33 relaxations at neighbouring places, 80 NEBs and 104 saddles", "hops": [{"hop": "the proton moves to another O", "saddles_on_the_way": 2, "at_the_highest": "H turns on its O", "H_moves_Å": [3.36], "film's_change": {"furthest_move": "O by 0.76 Å", "move_over_0.5_Å": "1 O", "bonds_made": "1 In–O"}, "saddle": {"its_unstable_mode_moves_most": "H", "hydrogen": [{"nearest_O_Å": 0.963, "next_O_Å": 2.2, "between_those_O_Å": 2.88, "nearest_O's_metals": "In at 2.12 Å (5 O), In at 2.12 Å (5 O)", "Bader_charge_e": 0.56}], "atoms_within_3.5_Å_of_the_moving_H_xyz": "H 0.00 0.00 0.00; O -0.95 0.12 0.13; O 1.11 -1.90 0.09; Zn 2.18 -0.38 0.43; O 0.99 0.59 -2.08; In -1.83 -1.53 -0.86; Zn 1.21 -1.42 -1.77; In -1.31 1.95 1.14; O 2.41 1.50 0.65; O -0.61 -1.63 -2.56; O -0.31 3.07 -0.36; O 0.01 1.64 2.79; O 2.10 -0.73 2.45; Zn -0.15 2.39 -2.40; O -1.18 -1.43 2.95", "imaginary_wavenumber_cm⁻¹": 462}, "end": {"hydrogen_is": "a hydroxyl", "hydrogen": [{"nearest_O_Å": 0.997, "next_O_Å": 1.69, "between_those_O_Å": 2.63, "nearest_O's_metals": "Zn at 2.05 Å (4 O), In at 2.19 Å (5 O), In at 2.22 Å (5 O)", "Bader_charge_e": 0.61}]}, "end_over_the_start_eV": {"r²SCAN": 0.11, "HSE06": 0.12, "DD-PBE0": 0.12, "HISS": 0.14, "HSE06, relaxed": 0.11}, "barrier_eV": {"r²SCAN": 0.64, "HSE06": 0.67, "DD-PBE0": 0.67, "HISS": 0.64, "HSE06, relaxed": 0.68}, "barrier's_range_across_methods": {"eV": 0.04, "percent_of_their_mean": 6}, "zero-point_change_eV": 0.0, "rates": {"100 °C": {"prefactor_THz": 7.3, "log10_of_the_rate_per_second": {"r²SCAN": 4.2, "HSE06": 3.8, "DD-PBE0": 3.8, "HISS": 4.2, "HSE06, relaxed": 3.7}, "range_in_decades": 0.5, "H's_rate_over_D's": 1.3}, "250 °C": {"prefactor_THz": 8.2, "log10_of_the_rate_per_second": {"r²SCAN": 6.8, "HSE06": 6.5, "DD-PBE0": 6.4, "HISS": 6.7, "HSE06, relaxed": 6.4}, "range_in_decades": 0.4, "H's_rate_over_D's": 1.2}, "400 °C": {"prefactor_THz": 9.2, "log10_of_the_rate_per_second": {"r²SCAN": 8.2, "HSE06": 7.9, "DD-PBE0": 7.9, "HISS": 8.1, "HSE06, relaxed": 7.9}, "range_in_decades": 0.3, "H's_rate_over_D's": 1.2}}}, {"hop": "the proton moves to another O", "saddles_on_the_way": 4, "at_the_highest": "a rearrangement on the way", "H_moves_Å": [3.32], "film's_change": {"furthest_move": "Zn by 1.66 Å", "move_over_0.5_Å": "4 Zn and 1 O", "bonds_broken": "8 Zn–O", "bonds_made": "1 In–O and 5 Zn–O"}, "saddle": {"its_unstable_mode_moves_most": "Zn", "hydrogen": [{"nearest_O_Å": 0.979, "next_O_Å": 2.0, "between_those_O_Å": 2.91, "nearest_O's_metals": "Zn at 1.90 Å (4 O), Zn at 2.04 Å (4 O), Zn at 2.34 Å (4 O)", "Bader_charge_e": 0.58}], "atoms_within_3.5_Å_of_the_moving_H_xyz": "H 0.00 0.00 0.00; O 0.46 -0.01 0.86; O -1.58 -0.22 -1.21; Zn 2.23 -0.21 0.20; O 0.78 1.60 -1.51; In -2.08 1.18 0.31; Zn -0.44 -1.52 1.89; In -0.21 0.23 -2.77; O -2.31 -0.67 1.59; Zn 0.57 2.06 1.96; O -1.30 2.45 1.71; O -0.93 -3.03 0.76; Zn -0.42 -3.03 -1.26; O 3.00 -0.21 -1.60", "imaginary_wavenumber_cm⁻¹": 77}, "end": {"hydrogen_is": "a hydroxyl", "hydrogen": [{"nearest_O_Å": 0.99, "next_O_Å": 1.92, "between_those_O_Å": 2.89, "nearest_O's_metals": "Zn at 2.00 Å (4 O), In at 2.22 Å (5 O), In at 2.33 Å (6 O)", "Bader_charge_e": 0.6}]}, "end_over_the_start_eV": {"r²SCAN": 0.25, "HSE06": 0.29, "DD-PBE0": 0.29, "HISS": 0.36, "HSE06, relaxed": 0.29}, "barrier_eV": {"r²SCAN": 0.85, "HSE06": 0.88, "DD-PBE0": 0.88, "HISS": 0.96, "HSE06, relaxed": 0.89}, "barrier's_range_across_methods": {"eV": 0.11, "percent_of_their_mean": 12}, "zero-point_change_eV": -0.02, "rates": {"100 °C": {"prefactor_THz": 34.0, "log10_of_the_rate_per_second": {"r²SCAN": 2.0, "HSE06": 1.7, "DD-PBE0": 1.6, "HISS": 0.6, "HSE06, relaxed": 1.5}, "range_in_decades": 1.4, "H's_rate_over_D's": 0.9}, "250 °C": {"prefactor_THz": 37.0, "log10_of_the_rate_per_second": {"r²SCAN": 5.4, "HSE06": 5.1, "DD-PBE0": 5.1, "HISS": 4.3, "HSE06, relaxed": 5.0}, "range_in_decades": 1.0, "H's_rate_over_D's": 0.9}, "400 °C": {"prefactor_THz": 40.0, "log10_of_the_rate_per_second": {"r²SCAN": 7.2, "HSE06": 7.0, "DD-PBE0": 7.0, "HISS": 6.4, "HSE06, relaxed": 6.9}, "range_in_decades": 0.8, "H's_rate_over_D's": 0.9}}}, {"hop": "the proton moves to another O", "saddles_on_the_way": 2, "H_moves_Å": [2.15], "film's_change": {"furthest_move": "Zn by 1.64 Å", "move_over_0.5_Å": "3 Zn and 2 O", "bonds_broken": "5 Zn–O", "bonds_made": "1 In–O and 4 Zn–O"}, "saddle": {"its_unstable_mode_moves_most": "H", "hydrogen": [{"nearest_O_Å": 1.175, "next_O_Å": 1.3, "between_those_O_Å": 2.43, "nearest_O's_metals": "In at 2.15 Å (5 O), Zn at 2.21 Å (5 O), In at 2.22 Å (6 O)", "Bader_charge_e": 0.59}], "atoms_within_3.5_Å_of_the_moving_H_xyz": "H 0.00 0.00 0.00; O -0.87 0.03 -0.79; O 0.71 0.32 1.04; In -1.44 1.42 0.85; Zn 0.18 -1.20 2.19; In 0.43 0.49 -2.43; Zn 2.42 0.76 0.34; O 1.48 1.89 -1.20; O -1.78 -0.46 1.99; Zn 0.17 -2.79 -0.87; O -0.35 -2.78 1.13; O 0.73 -1.81 -2.43; In -2.31 -2.04 0.66; Zn -2.42 -0.89 -2.07; O -1.18 3.15 -0.84", "imaginary_wavenumber_cm⁻¹": 903}, "end": {"hydrogen_is": "a hydroxyl", "hydrogen": [{"nearest_O_Å": 0.971, "next_O_Å": 2.3, "between_those_O_Å": 2.85, "nearest_O's_metals": "Zn at 2.17 Å (5 O), In at 2.19 Å (5 O), In at 2.28 Å (6 O)", "Bader_charge_e": 0.55}]}, "end_over_the_start_eV": {"r²SCAN": 0.67, "HSE06": 0.7, "DD-PBE0": 0.71, "HISS": 0.79, "HSE06, relaxed": 0.71}, "barrier_eV": {"r²SCAN": 0.92, "HSE06": 0.95, "DD-PBE0": 0.96, "HISS": 1.08, "HSE06, relaxed": 0.96}, "barrier's_range_across_methods": {"eV": 0.16, "percent_of_their_mean": 16}, "zero-point_change_eV": -0.13, "other_saddles_that_slow_it": [{"over_r²SCAN's_highest_eV": {"r²SCAN": -0.07, "HSE06": -0.08, "DD-PBE0": -0.08, "HISS": -0.12}, "imaginary_wavenumber_cm⁻¹": 77, "zero-point_change_eV": -0.02, "prefactor_THz": {"100 °C": 34.0, "250 °C": 37.0, "400 °C": 40.0}}], "rates": {"100 °C": {"prefactor_THz": 1900.0, "log10_of_the_rate_per_second": {"r²SCAN": 2.0, "HSE06": 1.6, "DD-PBE0": 1.6, "HISS": 0.3, "HSE06, relaxed": 1.5}, "range_in_decades": 1.6, "H's_rate_over_D's": 1.3}, "250 °C": {"prefactor_THz": 630.0, "log10_of_the_rate_per_second": {"r²SCAN": 5.3, "HSE06": 5.0, "DD-PBE0": 5.0, "HISS": 4.1, "HSE06, relaxed": 4.9}, "range_in_decades": 1.2, "H's_rate_over_D's": 1.3}, "400 °C": {"prefactor_THz": 370.0, "log10_of_the_rate_per_second": {"r²SCAN": 7.1, "HSE06": 6.9, "DD-PBE0": 6.9, "HISS": 6.1, "HSE06, relaxed": 6.8}, "range_in_decades": 0.9, "H's_rate_over_D's": 1.2}}, "notes": ["Its rates, and H's over D's (in r²SCAN), count the other saddle given too, while the barrier and the prefactor beside them are those of r²SCAN's highest alone. A height over it is from single points at both saddles, as the search left them, with spin tested only at a narrow gap. Relaxed HSE06 takes HSE06's."]}], "notes": ["It also shifts to and from a neighbouring place, over less than 0.2 eV and with too low a barrier back to count as a hop."]}, {"charge": "−1", "start": {"hydrogen_is": "H on metal", "hydrogen": [{"nearest_O_Å": 2.446, "its_metals": "Zn at 1.67 Å (3 O), Zn at 1.71 Å (4 O)", "Bader_charge_e": -0.45}]}, "search": "22 relaxations at neighbouring places, 16 NEBs and 25 saddles", "ionising": "It can give electrons to the conduction band, as it becomes a hydroxyl. In r²SCAN the lowest such way found has its top 1.22 eV over the start. That is only an upper bound, and has no rate, since the band lies well over its true edge at this k-point.", "hops": [{"hop": "H moves among the metals", "saddles_on_the_way": 1, "H_moves_Å": [3.91], "film's_change": {"furthest_move": "O by 0.85 Å", "move_over_0.5_Å": "2 O and 2 Zn", "bonds_broken": "1 Zn–O", "bonds_made": "1 In–O and 2 Zn–O"}, "saddle": {"its_unstable_mode_moves_most": "H", "hydrogen": [{"nearest_O_Å": 2.313, "its_metals": "Zn at 1.51 Å (3 O)", "Bader_charge_e": -0.33}], "atoms_within_3.5_Å_of_the_moving_H_xyz": "H 0.00 0.00 0.00; Zn -1.17 -0.95 0.15; O 1.91 0.16 -1.29; Zn 1.52 -1.69 -0.77; O 1.16 1.73 1.51; Zn 0.50 0.56 -2.48; Zn 1.42 -0.05 2.21; O -2.44 0.33 1.25; O 2.10 -1.54 1.15; Zn 2.39 1.56 -0.09; O -0.07 -2.75 -0.92; Zn -0.18 2.97 0.85; O -1.36 1.03 -2.79; O -1.64 2.81 -0.41; Zn -1.60 1.39 2.60; O -2.46 -2.27 0.49", "imaginary_wavenumber_cm⁻¹": 111}, "end": {"hydrogen_is": "H on metal", "hydrogen": [{"nearest_O_Å": 2.442, "its_metals": "Zn at 1.64 Å (4 O)", "Bader_charge_e": -0.47}]}, "end_over_the_start_eV": {"r²SCAN": 0.14, "HSE06": 0.17, "DD-PBE0": 0.17, "HISS": 0.21, "HSE06, relaxed": 0.19}, "barrier_eV": {"r²SCAN": 0.51, "HSE06": 0.56, "DD-PBE0": 0.56, "HISS": 0.49, "HSE06, relaxed": 0.57}, "barrier's_range_across_methods": {"eV": 0.08, "percent_of_their_mean": 15}, "zero-point_change_eV": 0.02, "rates": {"100 °C": {"prefactor_THz": 3.6, "log10_of_the_rate_per_second": {"r²SCAN": 5.7, "HSE06": 5.0, "DD-PBE0": 5.0, "HISS": 6.0, "HSE06, relaxed": 4.9}, "range_in_decades": 1.1, "H's_rate_over_D's": 1.2}, "250 °C": {"prefactor_THz": 4.2, "log10_of_the_rate_per_second": {"r²SCAN": 7.7, "HSE06": 7.2, "DD-PBE0": 7.3, "HISS": 7.9, "HSE06, relaxed": 7.2}, "range_in_decades": 0.8, "H's_rate_over_D's": 1.1}, "400 °C": {"prefactor_THz": 4.6, "log10_of_the_rate_per_second": {"r²SCAN": 8.8, "HSE06": 8.5, "DD-PBE0": 8.5, "HISS": 9.0, "HSE06, relaxed": 8.4}, "range_in_decades": 0.6, "H's_rate_over_D's": 1.1}}}, {"hop": "H moves among the metals", "saddles_on_the_way": 1, "H_moves_Å": [2.73], "film's_change": {"furthest_move": "Zn by 0.71 Å", "move_over_0.5_Å": "1 Zn and 1 O", "bonds_broken": "2 Zn–O", "bonds_made": "3 Zn–O"}, "saddle": {"its_unstable_mode_moves_most": "H", "hydrogen": [{"nearest_O_Å": 2.255, "its_metals": "Zn at 1.59 Å (4 O), Zn at 1.66 Å (4 O)", "Bader_charge_e": -0.43}], "atoms_within_3.5_Å_of_the_moving_H_xyz": "H 0.00 0.00 0.00; Zn 1.47 -0.39 -0.47; Zn -1.39 0.90 -0.15; O -1.88 -0.71 1.02; O 1.36 1.61 -1.38; O 1.18 -2.04 0.91; Zn 1.30 2.31 0.49; O -2.08 0.05 -1.75; O 2.49 0.57 1.01; O -0.69 2.74 -0.02; In -0.39 -1.69 2.24; Zn -0.88 -1.12 -2.82; O 2.12 -1.84 -1.60; Zn -0.14 2.63 -2.00; Zn -2.83 -1.70 -0.53", "imaginary_wavenumber_cm⁻¹": 352}, "end": {"hydrogen_is": "H on metal", "hydrogen": [{"nearest_O_Å": 2.518, "its_metals": "Zn at 1.77 Å (4 O), Zn at 1.79 Å (4 O), Zn at 2.07 Å (4 O)", "Bader_charge_e": -0.46}]}, "end_over_the_start_eV": {"r²SCAN": 0.33, "HSE06": 0.37, "DD-PBE0": 0.38, "HISS": 0.44}, "barrier_eV": {"r²SCAN": 0.59, "HSE06": 0.68, "DD-PBE0": 0.68, "HISS": 0.74, "HSE06, relaxed": 0.68}, "barrier's_range_across_methods": {"eV": 0.15, "percent_of_their_mean": 22}, "zero-point_change_eV": -0.02, "rates": {"100 °C": {"prefactor_THz": 17.0, "log10_of_the_rate_per_second": {"HSE06": 4.1, "DD-PBE0": 4.1, "HISS": 3.2, "HSE06, relaxed": 4.0}, "range_in_decades": 0.9, "H's_rate_over_D's": 1.3}, "250 °C": {"prefactor_THz": 17.0, "log10_of_the_rate_per_second": {"HSE06": 6.7, "DD-PBE0": 6.7, "HISS": 6.1, "HSE06, relaxed": 6.7}, "range_in_decades": 0.6, "H's_rate_over_D's": 1.3}, "400 °C": {"prefactor_THz": 17.0, "log10_of_the_rate_per_second": {"HSE06": 8.2, "DD-PBE0": 8.2, "HISS": 7.7, "HSE06, relaxed": 8.1}, "range_in_decades": 0.5, "H's_rate_over_D's": 1.3}}, "notes": ["At the saddle, in r²SCAN, the highest filled level lies over the conduction edge or within 0.3 eV of it, so in a larger cell the band may take its electrons.", "At the end, relaxing in HSE06 led to another structure, with a move of 0.5 Å, so that has no value."]}]}], "note_on_the_runs": "A run of rough relaxations has up to four, with the time of all and the steps of the longest.", "run_times": ["rough r²SCAN relaxations of a search, in our DFT code, 16 runs (154 atoms): 57 to 546 s each on 8 vCPUs (AMD EPYC).", "rough r²SCAN bands, with their saddles and descents, in our DFT code, 96 runs (154 atoms): 92 to 2,254 s each on 8 vCPUs (AMD EPYC, Intel Xeon).", "r²SCAN saddle search and single point, in our DFT code, 6 runs (154 atoms): 160 to 418 s each on 8 vCPUs (AMD EPYC, Intel Xeon).", "single points in HSE06, DD-PBE0, HISS, with the search for lower states, in our DFT code, 8 runs (154 atoms): 678 to 8,197 s each on 16 vCPUs (AMD EPYC, Intel Xeon).", "HSE06 saddle search and single point, in our DFT code, 5 runs (154 atoms): 541 to 1,121 s each on 16 vCPUs (AMD EPYC, Intel Xeon).", "r²SCAN relaxation and single point, in our DFT code, 5 runs (154 atoms): 132 to 459 s each on 8 vCPUs (AMD EPYC, Intel Xeon).", "HSE06 relaxation and single point, in our DFT code, 3 runs (154 atoms): 832 to 1,667 s each on 16 vCPUs (Intel Xeon).", "the whole cell's rough r²SCAN force constants, by finite differences, in our DFT code, 7 runs (154 atoms): 7,813 to 33,437 s each on 4 vCPUs (AMD EPYC, Intel Xeon).", "single points in HSE06, DD-PBE0, HISS, with the search for lower states, in our DFT code, 2 runs (154 atoms): 37 to 40 s each on one H100.", "HSE06 relaxation and single point, in our DFT code, 2 runs (154 atoms): 20 to 26 s each on one H100.", "the whole cell's rough r²SCAN force constants, by finite differences, in our DFT code, 3 runs (154 atoms): 156 to 202 s each on one H100.", "single points in r²SCAN, HSE06, DD-PBE0, HISS, with the search for lower states, in our DFT code, 5 runs (154 atoms): 37 to 57 s each on one H100."]}